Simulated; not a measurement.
{"material": "amorphous Fe₇₄B₁₅Nb₁₁", "nominal_atomic_percent": {"B": 15.0, "Fe": 74.0, "Nb": 11.0}, "how_its_cells_were_made": "The learned potential PET-OMat-S 1.0 cooled 4 melts of about 100 atoms (starting temperature 3000 to 3900 K) at 82 to 110 K/ps, with its pressure corrected to DFT's, to 45% of their starting temperature, and then to 300 K in a few ps. VASP, in r²SCAN at one k-point, with collinear spin from a ferromagnetic start, then relaxed each glass's atoms and volume at 0 K. So fast a quench leaves more disorder than a real glass has, and the composition may really crystallise or unmix.", "cell": "Number 2 of 4. One cell's values scatter about the glass's.", "atoms_in_the_cell": {"B": 15, "Fe": 74, "Nb": 11}, "structure": {"method": "A learned potential's quench, relaxed in r²SCAN by VASP.", "cubic_cell_side_angstrom": 10.488, "positions_angstrom": {"B": [[8.91, 5.11, 6.46], [6.47, 9.34, 2.32], [1.61, 9.54, 4.3], [3.28, 9.77, 4.77], [6.71, 2.22, 4.76], [0.91, 7.87, 4.35], [4.34, 3.9, 1.92], [2.83, 0.83, 7.98], [1.21, 4.84, 5.02], [4.84, 6.09, 5.97], [0.81, 3.36, 8.3], [9.39, 9.51, 1.04], [8.33, 0.36, 7.52], [1.67, 2.07, 2.44], [6.61, 10.25, 9.76]], "Fe": [[9.23, 2.32, 8.27], [1.03, 7.02, 0.87], [5.75, 5.7, 7.86], [8.54, 9.76, 2.95], [10.4, 0.89, 1.4], [4.54, 8.04, 5.06], [7.75, 8.93, 8.63], [2.84, 2.94, 8.79], [6.65, 8.91, 4.37], [5.97, 7.86, 7.0], [0.79, 9.47, 10.45], [9.59, 5.56, 0.02], [4.01, 9.64, 6.9], [4.77, 2.69, 10.47], [0.3, 0.72, 3.76], [2.98, 5.83, 1.65], [6.86, 1.88, 6.89], [2.61, 6.32, 5.13], [1.71, 2.37, 6.7], [6.41, 2.84, 1.63], [5.81, 5.26, 1.39], [7.93, 0.43, 5.17], [5.08, 7.71, 1.62], [2.81, 7.97, 3.24], [9.92, 1.33, 6.11], [5.2, 0.41, 5.08], [8.2, 4.79, 1.77], [3.93, 1.81, 2.16], [4.53, 9.74, 3.04], [10.27, 9.41, 5.22], [8.4, 6.68, 8.07], [0.81, 1.02, 8.56], [1.77, 0.15, 6.24], [5.88, 3.99, 5.84], [0.45, 8.87, 2.49], [1.46, 4.95, 9.9], [7.14, 6.99, 2.75], [10.47, 3.87, 6.37], [7.09, 6.72, 10.32], [4.18, 1.77, 6.69], [3.0, 8.79, 0.88], [1.03, 6.15, 3.25], [9.4, 7.97, 10.04], [9.1, 7.75, 4.12], [5.27, 3.29, 8.17], [7.59, 4.09, 7.48], [2.29, 10.45, 2.44], [9.11, 0.23, 9.75], [1.82, 5.2, 7.47], [8.41, 3.18, 5.45], [4.85, 2.87, 3.98], [2.63, 3.95, 3.3], [8.21, 8.72, 6.25], [9.85, 4.79, 8.39], [5.24, 0.03, 0.84], [0.5, 2.67, 10.23], [0.33, 4.19, 1.78], [7.69, 0.63, 1.1], [0.71, 7.03, 8.72], [2.08, 8.35, 6.12], [2.45, 9.33, 8.66], [2.82, 7.17, 9.72], [4.76, 0.72, 8.88], [7.4, 8.85, 0.63], [0.7, 2.96, 4.26], [2.56, 3.43, 0.88], [6.32, 10.17, 7.27], [6.99, 1.75, 9.39], [8.82, 2.74, 0.5], [6.38, 0.86, 3.11], [3.61, 6.97, 7.43], [9.32, 7.04, 1.87], [2.82, 1.47, 4.39], [6.89, 4.2, 3.63]], "Nb": [[10.31, 9.24, 7.78], [4.23, 5.18, 9.89], [2.62, 0.93, 0.03], [10.43, 6.69, 6.13], [3.43, 4.05, 5.9], [7.21, 4.3, 9.81], [8.7, 2.2, 3.13], [5.12, 8.44, 9.37], [9.36, 5.09, 4.01], [4.77, 5.73, 3.65], [7.21, 6.27, 5.48]]}}, "density": {"method": "The volume that VASP's r²SCAN gave after the learned potential's quench.", "known_error": "Against 31 measured amorphous metals it was 3% high on average, and its root-mean-square error in a change was 9%.", "g_per_cm3": 7.65}}